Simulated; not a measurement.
{"formula": "MgMoO4", "space_group": "C2/m", "property": "a calculation that gave no result", "of": {"calculation": "a search for hops in a learned potential", "settings": {"ion": "O", "by": "interstitial"}}, "method": {"name": "a search for hops in a learned potential, for the crystal as relaxed in r²SCAN", "program": "UPET 0.3.1, and the DFT code"}, "notes": ["The remaining notes are on the crystal's structure and ground state.", "In a wide-gap oxide of Ti, V, Nb, Ta, Mo or W, the gap in r²SCAN is typically 0 to 15% below the measured edge of absorption, by our tests."], "structure": {"cell": {"a": 10.289, "b": 9.276, "c": 7.042, "beta": 107.12}, "sites": [["Mg", "4g", 0, 0.1793, 0], ["Mg", "4i", 0.201, 0, 0.3579], ["Mo", "4h", 0, 0.2496, 0.5], ["Mo", "4i", 0.2697, 0, 0.905], ["O", "4i", 0.1407, 0, 0.0392], ["O", "4i", 0.1995, 0, 0.6453], ["O", "8j", 0.0417, 0.1527, 0.3037], ["O", "8j", 0.1343, 0.3441, 0.0282], ["O", "8j", 0.1419, 0.3555, 0.6084]], "relaxed_in": "r²SCAN", "starting_structure": "a measured one from the Crystallography Open Database"}, "ground_state": {"method": "r²SCAN", "program": "dft", "energy_above_hull_meV_per_atom": 0, "magnetic_order": "none"}, "notes_on_the_results": {"notes": ["No barrier is given for interstitial O, since the search in the learned potential failed to reach the saddle of a hop that may decide the barrier, and a second search, in PET-OMat, gave no sound path either. So DFT had no sound path to calculate. The search ran in the learned potential PET-MAD, in a supercell of 48 atoms that repeats every 8.7 Å, with the crystal's lattice held. The interstitial and its saddles were then relaxed again in a cell of 288 atoms (15.7 Å), whose energies are given. The potential has no notion of charge. The interstitial can rest in several forms. Form A is at (0.06, 0.45, 0.90), with 1 Mo at 1.90 Å and 1 O at 1.49 Å. Form B, which is 0.09 eV higher, is at (0.04, 0.42, 0.64), with 1 Mo at 1.89 Å and 1 O at 1.49 Å. Form C, which is 0.10 eV higher, is at (0.13, 0.39, 0.49), with 1 Mo at 1.96 Å, 1 Mg at 2.10 Å and 1 O at 1.50 Å. Form D, which is 0.09 eV higher, is a pair of O atoms 1.49 Å apart that share one O2 site. Form E, which is 0.11 eV higher, is at (0.30, 0.39, 0.33), with 1 Mo at 1.99 Å and 1 O at 1.51 Å. Form F is 0.11 eV higher, G is 0.08 eV higher and H is 0.18 eV higher. Energies are counted from the interstitial's lowest form. The interstitial's lowest hops are one from form B to form C, in which 2 atoms move together, by 1.28 and 0.91 Å, with its saddle at 0.12 eV; one from form E to form E, in which 2 atoms move together, by 1.06 and 1.06 Å, at 0.13 eV; one from form D to form D, of 1.04 Å along b, at 0.14 eV; one from form D to form E, in which the interstitial only turns in place, 2 atoms moving by 0.80 and 0.77 Å, at 0.21 eV; one from form D to form E, in which 2 atoms move together, by 1.38 and 0.84 Å, at 0.21 eV. Of 80 candidate hops, 17 were followed to a saddle, and 5 of those proved to be several hops in a row. Halfway along, and roughly relaxed by the potential in the smaller cell, 2 hops whose saddles weren't reached lie at 0.27 eV and 0.29 eV. The search broke down there, so that is no result. Their bands had their highest images at 1.83 eV and 4.45 eV when given up, which is no result either. The search was then repeated with PET-OMat as the potential. As the potential relaxes them, without DFT, the hops that it followed to a saddle cross the crystal along b at 0.51 eV, which fails a check and may be far off. That figure doesn't count as a value. Halfway along, and roughly relaxed by the potential in the smaller cell, 2 hops whose saddles weren't reached lie at 0.27 eV and 0.37 eV. The search broke down there, so that is no result. Their bands had their highest images at 14.04 eV and 5.25 eV when given up, which is no result either. Every barrier, place, length and energy here, but the perfect crystal's, comes from structures that the learned potential relaxed and DFT didn't. Fixed settings of the search for hops, unless a run says otherwise: BFGS relaxes the defect's forms to 0.015 eV/Å or for 150 steps, whichever comes first. A band starts with 5 to 9 images between its ends, and has springs of 1 eV/Å² and the improved tangent. FIRE moves it to 0.3 eV/Å or for 25 steps, and then, with its top image climbing and looser limits for the others, to 0.04 eV/Å or for 80 steps. A band that passes a resting place is split there. A top image that hasn't settled is then moved on its own, by BFGS. A hop is given up if its ends relax to other places, if over 0.12 eV/Å is left on its top image, or if an atom jumps over 2.2 Å between images. In a larger cell BFGS relaxes each form and saddle to 0.01 eV/Å or for 110 steps, with a saddle kept from moving along its band. Any band still running 120 minutes into the search is stopped, and so is any relaxation at 180 minutes. Within one search, any second potential only recalculates the energies, with no atom moved, and its figures aren't given here."]}, "run_times": {"this_calculation": ["The learned potential PET-MAD, relaxations and nudged elastic bands for an interstitial's hops (49 atoms, at least 17 paths, minima and saddles relaxed again with 289 atoms): 1.9 h on 16 vCPUs (AMD EPYC).", "The learned potential PET-OMat, relaxations and nudged elastic bands for an interstitial's hops (49 atoms, at least 33 paths, minima and saddles relaxed again with 289 atoms): 88 min on 16 vCPUs (Intel Xeon).", "Together these used 54 vCPU-hours."]}}